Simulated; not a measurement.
{"formula": "YRu2GeSi", "space_group": "I4mm", "property": "plasma frequency and Fermi velocity", "method": {"name": "r²SCAN", "program": "The DFT code and BoltzTraP2 26.3.1", "known_error": "In our tests on 28 metals, its plasma frequencies missed the measured ones by 13% in the median and were mostly too high, most of all in the magnets Fe and FeSn, at 1.7 and 2.6 times the measured."}, "notes": ["BoltzTraP2 interpolated the bands from 264 irreducible k-points. The sums over the Fermi surface are at 300 K, without spin–orbit coupling. The plasma frequency is Drude's, unscreened. All electrons are taken to have one mean free path λ, which isn't calculated. Correlations that make electrons heavier are left out."], "structure": {"cell": {"a": 4.199, "c": 9.679}, "sites": [["Y", "2a", 0, 0, 0], ["Ru", "4b", 0, 0.5, 0.2453], ["Ge", "2a", 0, 0, 0.3728], ["Si", "2a", 0, 0, 0.6365]], "relaxed_in": "r²SCAN", "starting_structure": "a calculated one from the Open Quantum Materials Database"}, "values": {"plasma_frequency_eV": 4.5, "rms_fermi_velocity_1e5_m_per_s": 5.67, "resistivity_times_mean_free_path_1e-16_ohm_m2": 14.3, "lowest_plasma_frequency_eV": 3.98, "highest_plasma_frequency_eV": 5.39, "resistivity_times_mean_free_path_along_best_axis_1e-16_ohm_m2": 10.4, "resistivity_times_mean_free_path_along_worst_axis_1e-16_ohm_m2": 17.6}, "ground_state": {"method": "r²SCAN", "program": "dft", "energy_above_hull_meV_per_atom": 0, "magnetic_order": "none"}, "notes_on_the_results": {"notes": ["The plasma frequency is 3.98 eV in the ab plane and 5.39 along c, with a root mean square of 4.50. On their own k-mesh, these sums have 0.41 states per eV and atom at the Fermi level.", "The resistivity times λ is 17.6 × 10⁻¹⁶ Ω m² in the ab plane and 10.4 along c, with a harmonic mean of 14.3."]}, "run_times": {"this_property": ["r²SCAN single point with band energies, 3 runs (5 atoms, 512 k-points): from 12 s (bands at 89 k-points) to 23 s (bands at 320 k-points) on 4 vCPUs (AMD EPYC), summing to 55 s.", "BoltzTraP2, band interpolation and Boltzmann transport, 2 runs (5 atoms, 5 bands): 7 s (89 irreducible k-points) and 8 s (264 irreducible k-points) on 4 vCPUs (AMD EPYC).", "Together these used 4.7 vCPU-minutes."]}}